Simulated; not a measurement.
{"formula": "SrPuO2I", "space_group": "P2_1/m", "property": "effective masses", "method": {"name": "r²SCAN+rVV10 without spin–orbit coupling or phonons, as the bare bands' conductivity masses, averaged over each edge's carriers at 300 K", "program": "The DFT code and BoltzTraP2 26.3.1"}, "notes": ["A carrier's mass is the harmonic mean over directions.", "The distance to the next band is the least at one k-point, among the states within 0.1 eV of the edge.", "The moments are held in their order, which a real crystal may have lost at 300 K. Another order, even of nearly the same energy, can halve or double a heavy mass.", "Values are capped at 50 mₑ. A heavier mass is only rough, and the interpolation's noise can make it far too light.", "In reality an actinide's 5f bands are much changed by spin–orbit coupling and by correlation, which are left out, so the figures for any edge that is made of them are only a rough guide.", "The remaining notes are on the crystal's structure and ground state.", "A partly filled 5f shell has several states in r²SCAN, and a calculation can end in one that is up to 0.1 eV per atom above the lowest, with another gap and another ranking of the magnetic orders.", "r²SCAN puts the filled 5f levels of plutonium too high and the empty ones too low, so the real gap may be much wider than r²SCAN's, as it was by 1.5 to 2 eV in our tests of three dioxides.", "With spin–orbit coupling a gap in r²SCAN+rVV10 is usually too narrow, so it needn't be nearer the real one than the gap without.", "r²SCAN+rVV10 can choose the wrong magnetic order, or give one to a crystal that really has none."], "caution": "Some of these results are doubtful; see the notes after them.", "structure": {"cell": {"a": 7.281, "b": 4.3, "c": 8.069, "beta": 106.39}, "sites": [["Sr", "2e", 0.1582, 0.25, 0.418], ["Pu", "2e", 0.1513, 0.25, 0.9118], ["O", "2e", 0.9666, 0.25, 0.0998], ["O", "2e", 0.9933, 0.25, 0.6434], ["I", "2e", 0.5438, 0.25, 0.2543]], "relaxed_in": "r²SCAN+rVV10", "starting_structure": "a calculated one from the Alexandria database"}, "values": {"electron_mass_mₑ": "over 50", "electron_masses_by_direction_mₑ": {"along b": 39, "at 18° from a": "over 50", "at 18° from the normal to the ab plane": "over 50"}, "electron_density_of_states_mass_mₑ": 28, "effective_density_of_conduction_states_at_300_K_per_cm3": 3.7e+21, "distance_to_the_next_conduction_band_of_its_spin_eV": 0.0, "hole_mass_mₑ": "over 50", "hole_masses_by_direction_mₑ": {"along b": 29, "along a": "over 50", "normal to the ab plane": "over 50"}, "hole_density_of_states_mass_mₑ": 31, "effective_density_of_valence_states_at_300_K_per_cm3": 4.2e+21, "distance_to_the_next_valence_band_of_its_spin_eV": 0.0}, "ground_state": {"method": "r²SCAN+rVV10", "program": "dft", "energy_above_hull_meV_per_atom": 30, "magnetic_order": "antiferromagnetic"}, "notes_on_the_results": {"notes": ["Electrons: 38.9 mₑ along b, 170 at 18° from a and 230 at 18° from the normal to the ab plane, with a harmonic mean of 84. Their density-of-states mass, with all bands and valleys, is 27.9 mₑ. At the edge's own wavevector, the next band of its spin lies 0.03 eV higher. Among the states within 0.1 eV of the edge, that vertical distance falls to zero.", "Holes: 28.6 mₑ along b, 1300 along a and 21000 normal to the ab plane, with a harmonic mean of 84. Their density-of-states mass, with all bands and valleys, is 30.6 mₑ. Two bands of one spin meet at the edge, to within 5 meV.", "The gap of these bands, 0.99 eV, is well under HSE06's, 2.91, so their edges may be other states than the real ones, or have other shapes.", "The magnetic cell is twice as large as the crystal's primitive cell. That folds the bands, so the next band can be the same one, brought from another wavevector.", "The remaining notes are on the crystal's structure and ground state.", "The ground state's moments on plutonium are the spins alone, without the orbital moments that spin–orbit coupling brings. The real moments on plutonium, and their order, may be quite different, or they may vanish."], "on_the_method": {"known_error": "We have no test on magnets or on bands as narrow as its electrons' and holes', whose masses depend strongly on the functional, and whose real carriers often hop as small polarons."}}, "run_times": {"this_property": ["r²SCAN+rVV10 single point with band energies, 5 runs (20 atoms, 80 k-points, spin-polarised): from 2.2 min (bands at 2 k-points) to 11 min (bands at 320 k-points) on 16 vCPUs (Intel Xeon), summing to 31 min.", "BoltzTraP2, band interpolation and Boltzmann transport (20 atoms, 22 bands, 154 irreducible k-points): 6 s on 4 vCPUs (AMD EPYC).", "Together these used 8.2 vCPU-hours."]}}